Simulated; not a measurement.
{"formula": "Ca2IrGa3", "space_group": "R-3m", "property": "plasma frequency and Fermi velocity", "method": {"name": "r²SCAN", "program": "The DFT code and BoltzTraP2 26.3.1", "known_error": "In our tests on 28 metals, its plasma frequencies missed the measured ones by 13% in the median and were mostly too high, most of all in the magnets Fe and FeSn, at 1.7 and 2.6 times the measured."}, "notes": ["BoltzTraP2 interpolated the bands from 189 irreducible k-points. The sums over the Fermi surface are at 300 K, without spin–orbit coupling. The plasma frequency is Drude's, unscreened. All electrons are taken to have one mean free path λ, which isn't calculated. Correlations that make electrons heavier are left out."], "structure": {"cell": {"a": 5.445, "c": 13.136}, "sites": [["Ca", "6c", 0, 0, 0.3726], ["Ir", "3a", 0, 0, 0], ["Ga", "9d", 0.5, 0, 0.5]], "relaxed_in": "r²SCAN", "starting_structure": "a calculated one from the Alexandria database"}, "values": {"plasma_frequency_eV": 5.01, "rms_fermi_velocity_1e5_m_per_s": 6.81, "resistivity_times_mean_free_path_1e-16_ohm_m2": 13.9, "lowest_plasma_frequency_eV": 4.93, "highest_plasma_frequency_eV": 5.18, "resistivity_times_mean_free_path_along_best_axis_1e-16_ohm_m2": 13.3, "resistivity_times_mean_free_path_along_worst_axis_1e-16_ohm_m2": 14.1}, "ground_state": {"method": "r²SCAN", "program": "dft", "energy_above_hull_meV_per_atom": 99, "magnetic_order": "none"}, "notes_on_the_results": {"notes": ["The plasma frequency is 4.93 eV in the ab plane and 5.18 along c, with a root mean square of 5.01. On their own k-mesh, these sums have 0.39 states per eV and atom at the Fermi level.", "The resistivity times λ is 14.1 × 10⁻¹⁶ Ω m² in the ab plane and 13.3 along c, with a harmonic mean of 13.9.", "The remaining notes are on the crystal's structure and ground state.", "The crystal lies 99 meV per atom above another structure of this formula, one from Alexandria in space group P6_3/mmc."]}, "run_times": {"this_property": ["r²SCAN single point with band energies, 2 runs (6 atoms, 432 k-points): 26 s (bands at 85 k-points) and 38 s (bands at 189 k-points) on 4 vCPUs (Intel Xeon).", "r²SCAN single point with band energies (6 atoms, 432 k-points, bands at 320 k-points): 11 s on 16 vCPUs (Intel Xeon).", "BoltzTraP2, band interpolation and Boltzmann transport, 2 runs (6 atoms, 4 bands): 12 s (85 irreducible k-points) and 13 s (189 irreducible k-points) on 4 vCPUs (Intel Xeon).", "Together these used 8.9 vCPU-minutes."]}}